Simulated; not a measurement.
{"formula": "Sc6Ni5Zn", "space_group": "Cmmm", "property": "optical response and colour of a metal", "method": {"name": "r²SCAN", "program": "dft", "known_error": "In our tests on 21 metals, its reflectance near 633 nm missed the measured one by 4 percentage points in the median, but by 19 to 28 in copper, TiN and AuAl₂, and in an earlier test by 38 in VN."}, "notes": ["The spectrum is that of independent particles, without local fields or spin–orbit coupling. The free electrons' damping isn't calculated, but taken as 0.1 eV. The transitions between bands are smeared by 0.1 eV, and their lifetimes, which would smooth peaks and dips, are left out.", "A reflectance is a flat surface's at normal incidence, and the colour is that of its mirror reflection in daylight. They and ε are means over polarisations. The film is free-standing and has that mean ε, and the sunlight is AM1.5G. The sphere is far smaller than the wavelength, and a value for a range is a mean over photon energy. The dip is the lowest clear local minimum from 390 to 750 nm, and its place is only rough.", "The lowest plasmon is taken as the first energy at which ε₁ rises through zero with an ε₂ under 2, or under 5 if that zero is sharp. The strongest peak of energy loss can lie far higher. Over 8 eV ε₁ often grazes zero, so the plasmon can be many eV wide, and another zero could have counted. Its energy hasn't been tested against measurement."], "values": {"unscreened_plasma_energy_of_free_electrons_eV": 5.31, "least_unscreened_plasma_energy_over_polarisations_eV": 5.1, "polarisation_of_plasmon_and_onset": "none, as they are those of the mean ε", "lowest_plasmon_eV": 13.62, "interband_onset_eV": null, "reflectance_percent": {"450 nm": 39, "550 nm": 33, "633 nm": 35, "650 nm": 37}, "permittivity_at_633_nm": {"ε1": 0.27, "ε2": 6.8}, "dip_in_reflectance": {"wavelength_nm": 570, "reflectance_percent": 33}, "interband_ε2": {"0.5 eV": 52, "0.75 eV": 23, "1 eV": 13, "1.25 eV": 8.9, "1.5 eV": 5.6, "2 eV": 6.6, "3 eV": 12, "5 eV": 9.0}, "colour_CIELAB": {"L*": 65, "a*": 3, "b*": -6, "C*": 7}, "sunlight_absorbed_by_an_opaque_piece_percent": 41, "daylight_through_a_10_nm_film_percent": 47, "width_of_hyperbolic_range_eV": 0.0, "absorption_of_a_small_sphere_in_water_um2_per_um3": {"400 to 700 nm": 20, "700 to 1350 nm": 10}, "mean_interband_ε2_from_800_to_2500_nm": 17}, "structure": {"cell": {"a": 4.489, "b": 13.47, "c": 6.363}, "sites": [["Sc", "4k", 0, 0, 0.2419], ["Sc", "8n", 0, 0.3302, 0.2466], ["Ni", "2b", 0.5, 0, 0], ["Ni", "4i", 0, 0.1667, 0], ["Ni", "4j", 0, 0.1658, 0.5], ["Zn", "2c", 0.5, 0, 0.5]], "relaxed_in": "r²SCAN", "starting_structure": "a calculated one from the Alexandria database"}, "ground_state": {"method": "r²SCAN", "program": "dft", "energy_above_hull_meV_per_atom": 12, "magnetic_order": "none"}, "notes_on_the_results": {"notes": ["The free electrons' plasma energy is 5.31 eV (5.3 along a, 5.1 along b and 5.5 along c). The mean ε₁ first rises through zero at 1.94 eV, but with an ε₂ of 6.7 that is too damped to count as a plasmon. The lowest zero that is sharp, or has little loss, is the plasmon at 13.62 eV.", "Up to 8 eV, the mean ε₂ of the transitions between bands has a local peak of 13 at 3.7 eV. It is already over 1 at 0.3 eV, the lowest energy that is looked at, so no onset is given. A clear window, in which it stays under 1 just above the plasmon, is looked for only where the plasmon lies under 5 eV.", "Between 0.5 and 5 eV, a small sphere of it in water absorbs with its most prominent peak at 1.73 eV, where its cross-section for each volume is 33 μm² per μm³ and ε is −3.5 + 5.4i for the polarisation that absorbs most. By 5 eV that cross-section has risen further, to 59. The sphere's plasmon needs ε₁ near −3.5 and a small ε₂.", "From 4.21 eV to 4.36 eV, ε₁ is negative for one polarisation and positive for another. But to count as hyperbolic it has to be larger in size than ε₂ in both, and no such range is 0.05 eV wide. Within that stretch it comes nearest at 4.28 eV, where ε is 0.28 + 11i along a, −0.18 + 11i along b and −0.63 + 12i along c."]}, "run_times": {"this_property": ["r²SCAN single point with independent-particle optics (12 atoms, 320 k-points, 80-point k-mesh for the optics, 200 bands, k·p interpolation between the k-points): 2.6 min on 4 vCPUs (AMD EPYC)."]}}